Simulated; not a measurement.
{"formula": "C15H8Cl4N2O", "space_group": "P-1", "property": "Bader charges", "method": {"name": "r²SCAN+rVV10, with Bader's analysis of the density", "program": "our DFT code", "known_error": "In our tests on over 100 crystals, our DFT code's and VASP's mean charges of an element differed by 0.01 e in the median, and by about 0.3 e at most, in perchlorates, where our DFT code's match a calculation with all the electrons."}, "notes": ["Sites are numbered by element in the order of the structure's list, and are given only where an element's atoms differ by 0.05 e or more.", "A Bader charge is not an oxidation state: in a salt it's usually smaller, and in an alloy it also counts how the atoms share the space.", "Our own script averages the atoms' charges, and gives any maximum of the density on a bond between two like atoms of a non-metal or metalloid to those atoms.", "The remaining notes are on the crystal's structure and ground state.", "In a crystal of molecules, the gap in r²SCAN+rVV10 was typically 35 to 45% narrower than by G₀W₀ in our tests."], "values": {"mean_charges_e": {"C": 0.24, "H": 0.15, "O": -1.23, "N": -1.32, "Cl": -0.23}, "charges_of_unlike_sites_e": {"C1": 0.05, "C2": -0.01, "C3": 0.04, "C4": 0.02, "C5": 0.04, "C6": 0.1, "C7": 0.05, "C8": 0.02, "C9": 0.52, "C10": 0.02, "C11": 0.09, "C12": 0.7, "C13": 0.47, "C14": 0.05, "C15": 1.47, "H1": 0.12, "H2": 0.11, "H3": 0.06, "H4": 0.08, "H5": 0.1, "H6": 0.06, "H7": 0.11, "H8": 0.54, "N1": -1.27, "N2": -1.37, "Cl1": -0.24, "Cl2": -0.21, "Cl3": -0.21, "Cl4": -0.26}, "mean_basin_volumes_Å3": {"C": 9.1, "H": 5.7, "O": 18.4, "N": 14.2, "Cl": 29.3}}, "structure": {"cell": {"a": 7.342, "b": 8.104, "c": 11.832, "alpha": 83.64, "beta": 86.11, "gamma": 84.71}, "sites": [["C", "2i", 0.0634, 0.0994, 0.124], ["C", "2i", 0.0877, 0.6971, 0.0066], ["C", "2i", 0.0992, 0.8107, 0.9096], ["C", "2i", 0.0771, 0.329, 0.9324], ["C", "2i", 0.1906, 0.4161, 0.5973], ["C", "2i", 0.1963, 0.3629, 0.4902], ["C", "2i", 0.231, 0.1215, 0.0653], ["C", "2i", 0.2346, 0.238, 0.9699], ["C", "2i", 0.2482, 0.5722, 0.6114], ["C", "2i", 0.2787, 0.8344, 0.8445], ["C", "2i", 0.259, 0.4657, 0.3944], ["C", "2i", 0.2919, 0.7708, 0.7294], ["C", "2i", 0.3186, 0.6702, 0.5152], ["C", "2i", 0.3221, 0.6179, 0.4066], ["C", "2i", 0.3802, 0.8751, 0.6355], ["H", "2i", 0.0847, 0.4216, 0.8592], ["H", "2i", 0.1412, 0.3379, 0.6712], ["H", "2i", 0.2118, 0.6255, 0.0343], ["H", "2i", 0.3055, 0.9657, 0.8322], ["H", "2i", 0.3542, 0.0497, 0.0938], ["H", "2i", 0.389, 0.7679, 0.8938], ["H", "2i", 0.3739, 0.6956, 0.3332], ["H", "2i", 0.4433, 0.8889, 0.4621], ["O", "2i", 0.4478, 0.0057, 0.6494], ["N", "2i", 0.2337, 0.6279, 0.7172], ["N", "2i", 0.3828, 0.8182, 0.5315], ["Cl", "2i", 0.0587, 0.9554, 0.2441], ["Cl", "2i", 0.1245, 0.171, 0.4737], ["Cl", "2i", 0.2577, 0.4029, 0.2599], ["Cl", "2i", 0.4434, 0.272, 0.8957]], "relaxed_in": "r²SCAN+rVV10", "starting_structure": "a measured one from the Crystallography Open Database"}, "ground_state": {"method": "r²SCAN+rVV10", "program": "our DFT code", "energy_above_hull_meV_per_atom": 260, "magnetic_order": "none"}, "notes_on_the_results": {"notes": ["The remaining notes are on the crystal's structure and ground state.", "Its volume ends 7% smaller than in the measured structure from which it began. The calculation leaves out thermal and zero-point expansion."]}, "run_times": {"this_property": ["Our DFT code, r²SCAN+rVV10 single point with Bader charges (60 atoms, 64 k-points): 1.7 min on 16 vCPUs (Intel Xeon)."]}}